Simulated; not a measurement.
{"formula": "FeAlSb6", "space_group": "C2/m", "property": "Bader charges", "method": {"name": "r²SCAN+rVV10, with Bader's analysis of the density", "program": "our DFT code", "known_error": "In our tests on over 100 crystals, our DFT code's and VASP's mean charges of an element differed by 0.01 e in the median, and by about 0.3 e at most, in perchlorates, where our DFT code's match a calculation with all the electrons."}, "notes": ["Sites are numbered by element in the order of the structure's list, and are given only where an element's atoms differ by 0.05 e or more.", "A Bader charge is not an oxidation state: in a salt it's usually smaller, and in an alloy it also counts how the atoms share the space.", "Our own script averages the atoms' charges, and gives any maximum of the density on a bond between two like atoms of a non-metal or metalloid to those atoms.", "Electrons between the atoms, as in an electride, count as an atom's unless the density has a maximum there.", "The values leave out spin–orbit coupling.", "The remaining notes are on the crystal's structure and ground state.", "r²SCAN puts the magnetic metals Cr, Fe and Co too low in energy beside many of their compounds, so one that has been made can seem unstable, most of all where that element is among its competing phases.", "r²SCAN+rVV10 can give a metal moments that are too large, or that the real one lacks, and can choose the wrong order."], "values": {"mean_charges_e": {"Fe": 0.03, "Al": 1.67, "Sb": -0.28}, "charges_of_unlike_sites_e": {"Sb1": -0.71, "Sb2": 0.09, "Sb3": -0.28, "Sb4": -0.26}, "mean_basin_volumes_Å3": {"Fe": 13.7, "Al": 9.2, "Sb": 30.6}}, "structure": {"cell": {"a": 13.221, "b": 9.381, "c": 9.424, "beta": 134.55}, "sites": [["Fe", "4e", 0.25, 0.25, 0], ["Al", "4f", 0.25, 0.25, 0.5], ["Sb", "4i", 0.146, 0, 0.2903], ["Sb", "4i", 0.1563, 0, 0.9847], ["Sb", "8j", 0.0164, 0.3423, 0.6684], ["Sb", "8j", 0.1572, 0.348, 0.1414]], "relaxed_in": "r²SCAN+rVV10", "starting_structure": "a calculated one from the Alexandria database"}, "ground_state": {"method": "r²SCAN+rVV10", "program": "our DFT code", "energy_above_hull_meV_per_atom": 116, "magnetic_order": "antiferromagnetic"}, "run_times": {"this_property": ["Our DFT code, r²SCAN+rVV10 single point with Bader charges (32 atoms, 108 k-points, spin-polarised): 19 min on 16 vCPUs (Intel Xeon)."]}}